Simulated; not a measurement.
{"formula": "Sr2Nb2O5N", "space_group": "P4/mmm", "property": "relaxed structure and formation energy", "method": {"name": "r²SCAN", "program": "dft", "known_error": "On oxides and halides in our tests, it missed measured formation enthalpies by 0.07 eV per atom and volumes by 1% on average. Its competing phases and elements may have used any of our builds. Put on one zero, their energies agreed within 0.13 meV per atom in nine of ten, but about one magnetic run in fifty ended in another state."}, "notes": ["A learned potential took the relaxation's first steps, and DFT finished it. No distortion of lower symmetry was looked for, except any that an order of spins or orbitals brings, so the crystal may be unstable against one.", "The hull is built from a list of measured and predicted phases of these elements, in the same method. Most of those were relaxed by a learned potential and then loosely by DFT, which in a few left the potential's cell as it was.", "In our tests the cohesive energies of 22 transition metals missed by 0.4 eV per atom on average, and a compound carries its elements' errors in proportion.", "The states at the Fermi level are averaged over about 0.1 eV.", "A label such as Sr1 counts that element's sites, in the structure's order.", "The formation energy is relative to fcc Sr (ferromagnetic in r²SCAN, unlike the real metal; the moments lower that metal by about 8 meV per Sr atom), bcc Nb, O₂ molecules and N₂ molecules.", "Our list of phases has no other structure of this formula, so none was compared."], "values": {"formation_energy_eV_per_atom": -2.841, "energy_above_hull_meV_per_atom": 13, "cohesive_energy_eV_per_atom": 6.39, "band_gap_eV": 0.0, "states_at_fermi_level_per_eV_per_atom": 0.19, "unenhanced_sommerfeld_coefficient_mJ_per_K2_per_mol_of_atoms": 0.46, "density_g_per_cm3": 5.74, "volume_Å3_per_atom": 13.15, "magnetic_order": "none", "dimensions_of_bonding": 3, "is_polar": false, "nearest_neighbours_Å": {"Nb–N": 1.98, "Nb–O": 2.02, "Sr–O": 2.82, "Sr–N": 2.85}, "neighbours": {"Sr1": "12 O (8 at 2.82 and 4 at 2.85 Å) [SrO₁₂ cuboctahedron]", "Sr2": "4 N at 2.85 Å and 8 O at 2.89 Å [SrN₄O₈ cuboctahedron]", "Nb": "1 N at 1.98 Å and 5 O (4 at 2.02 and 1 at 2.08 Å) [NbNO₅ octahedron]", "O1": "2 Nb at 2.08 Å (180° apart) and 4 Sr at 2.85 Å", "O2": "2 Nb at 2.02 Å (175° apart) and 4 Sr (2 at 2.82 and 2 at 2.89 Å)", "N": "2 Nb at 1.98 Å (180° apart) and 4 Sr at 2.85 Å"}, "shortest_distances_of_other_pairs_Å": {"Sr–Nb": 3.47, "Nb–Nb": 3.96}, "lowest_mixture_of_other_formulas": [{"formula": "Sr5Nb4O15", "space_group": "P-3c1", "share_of_atoms": 0.6, "formation_energy_eV_per_atom": -3.215, "structure_is_from": "the Materials Project"}, {"formula": "Sr2NbO3N", "space_group": "Cmcm", "share_of_atoms": 0.175, "formation_energy_eV_per_atom": -2.696, "structure_is_from": "OQMD"}, {"formula": "SrNbO2N", "space_group": "Ima2", "share_of_atoms": 0.125, "formation_energy_eV_per_atom": -2.554, "structure_is_from": "OQMD"}, {"formula": "NbN", "space_group": "P-62m", "share_of_atoms": 0.1, "formation_energy_eV_per_atom": -1.338, "structure_is_by_analogy": true}], "energy_above_that_mixture_meV_per_atom": 13}, "structure": {"cell": {"a": 4.026, "c": 8.116}, "sites": [["Sr", "1a", 0, 0, 0], ["Sr", "1b", 0, 0, 0.5], ["Nb", "2h", 0.5, 0.5, 0.2559], ["O", "1c", 0.5, 0.5, 0], ["O", "4i", 0, 0.5, 0.2442], ["N", "1d", 0.5, 0.5, 0.5]], "relaxed_in": "r²SCAN", "before_relaxation": {"source": "a calculated one from the Open Quantum Materials Database", "space_group": "P4/mmm", "cell": {"a": 4.047, "c": 8.157}, "sites": [["Sr", "1a", 0, 0, 0], ["Sr", "1b", 0, 0, 0.5], ["Nb", "2h", 0.5, 0.5, 0.2557], ["O", "1c", 0.5, 0.5, 0], ["O", "4i", 0, 0.5, 0.244], ["N", "1d", 0.5, 0.5, 0.5]]}}, "notes_on_the_results": {"notes": ["Through its 12 O, Sr1 shares faces with 6 Sr and 8 Nb, and corners with 12 Sr. Through its 8 O and 4 N, Sr2 shares faces with 6 Sr and 8 Nb, and corners with 12 Sr. Through its 5 O and 1 N, Nb shares faces with 8 Sr, and corners with 6 Nb (Nb–N/O–Nb 175 to 180°).", "No lower state came from starting with parallel or opposed spins. The first, coarse run had moments, which died in the relaxation."]}, "run_times": {"relaxation_and_ground_state": ["The learned potential PET-MAD, first guess at the structure, which DFT may not use (10 atoms): 16 s on 4 vCPUs (AMD EPYC).", "r²SCAN single point, 13 runs: from 6 s (10 atoms, 150 k-points, light settings) to 17 s (20 atoms, 72 k-points, spin-polarised, light settings) on 4 vCPUs (AMD EPYC), summing to 2.2 min.", "r²SCAN relaxation, 2 runs (10 atoms, 294 k-points, spin-polarised, 5 steps): 10 s each on 16 vCPUs (AMD EPYC).", "r²SCAN single point with band energies (10 atoms, 384 k-points, bands at 160 k-points): 6 s on 16 vCPUs (AMD EPYC).", "Together these used 17 vCPU-minutes."]}}